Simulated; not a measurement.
{"formula": "Ba6P2N", "space_group": "P2_1/c", "property": "relaxed structure and formation energy", "method": {"name": "r²SCAN+rVV10", "program": "dft", "known_error": "On compounds with a large volume per atom in our tests, it missed measured formation enthalpies by 0.06 eV per atom and volumes by 1.7% on average. Its competing phases and elements may have used any of our builds. Put on one zero, their energies agreed within 0.13 meV per atom in nine of ten, but about one magnetic run in fifty ended in another state."}, "notes": ["A learned potential took the relaxation's first steps, and DFT finished it. No distortion of lower symmetry was looked for, except any that an order of spins or orbitals brings, so the crystal may be unstable against one.", "The hull is built from a list of measured and predicted phases of these elements, in the same method. Most of those were relaxed by a learned potential and then loosely by DFT, which in a few left the potential's cell as it was.", "A label such as Ba1 counts that element's sites, in the structure's order.", "The formation energy is relative to bcc Ba, black P (measured enthalpies usually start from red P or else from white P, which lies higher) and N₂ molecules.", "Our list of phases has no other structure of this formula, so none was compared.", "r²SCAN+rVV10 can choose the wrong magnetic order, or give one to a crystal that really has none."], "caution": "Some of these results are doubtful; see the notes after them.", "values": {"formation_energy_eV_per_atom": -0.903, "energy_above_hull_meV_per_atom": 16, "cohesive_energy_eV_per_atom": 3.71, "band_gap_eV": 0.12, "gap_is_direct": false, "least_direct_gap_eV": 0.14, "density_g_per_cm3": 4.7, "volume_Å3_per_atom": 35.3, "magnetic_order": "ferromagnetic", "kind_of_order_is_decided_in_this_method": false, "net_moment_μB_per_formula_unit": 1.0, "dimensions_of_bonding": 3, "is_polar": false, "nearest_neighbours_Å": {"Ba–N": 2.62, "Ba–P": 3.23}, "neighbours": {"Ba1": "1 N at 2.62 Å and 2 P at 3.30 and 3.46 Å [BaNP₂, with angles of 89, 105 and 137°]", "Ba2": "1 N at 2.86 Å and 3 P (1 at 3.36, 1 at 3.39 and 1 at 3.51 Å) [BaNP₃, with angles of 81 to 156°]", "Ba3": "1 N at 2.73 Å and 3 P (1 at 3.23, 1 at 3.28 and 1 at 3.55 Å) [BaNP₃, with angles of 87 to 144°]", "P": "8 Ba at 3.23 to 3.55 Å", "N": "6 Ba (2 at 2.62, 2 at 2.73 and 2 at 2.86 Å) [NBa₆ octahedron, angles 86 to 94°]"}, "shortest_distances_of_other_pairs_Å": {"Ba–Ba": 3.77}, "lowest_mixture_of_other_formulas": [{"formula": "Ba5P3", "space_group": "P6_3/mcm", "share_of_atoms": 0.593, "formation_energy_eV_per_atom": -1.191, "structure_is_by_analogy": true}, {"formula": "Ba3N", "space_group": "P6_3/mcm", "share_of_atoms": 0.296, "formation_energy_eV_per_atom": -0.48, "structure_is_from": "the Materials Project"}, {"formula": "Ba2N", "space_group": "R-3m", "share_of_atoms": 0.111, "formation_energy_eV_per_atom": -0.637, "structure_is_from": "the Materials Project"}], "energy_above_that_mixture_meV_per_atom": 16}, "structure": {"cell": {"a": 7.344, "b": 8.719, "c": 12.109, "beta": 124.95}, "sites": [["Ba", "4e", 0.1231, 0.0397, 0.2483], ["Ba", "4e", 0.2056, 0.7049, 0.0593], ["Ba", "4e", 0.3693, 0.1527, 0.0565], ["P", "4e", 0.3029, 0.1153, 0.7437], ["N", "2a", 0, 0, 0]], "relaxed_in": "r²SCAN+rVV10", "before_relaxation": {"source": "a calculated one from the Alexandria database", "space_group": "P2_1/c", "cell": {"a": 7.402, "b": 8.586, "c": 12.845, "beta": 124.25}, "sites": [["Ba", "4e", 0.1055, 0.0413, 0.2392], ["Ba", "4e", 0.2176, 0.7024, 0.065], ["Ba", "4e", 0.3726, 0.1582, 0.0656], ["P", "4e", 0.3054, 0.1139, 0.7472], ["N", "2a", 0, 0, 0]]}}, "notes_on_the_results": {"notes": ["No state with opposed spins was obtained to compare with parallel ones, so the kind of order isn't decided.", "Through its 2 P and 1 N, Ba1 shares edges with 3 Ba, and corners with 13 Ba (Ba–N/P–Ba 71 to 180°). Through its 3 P and 1 N, Ba2 shares edges with 5 Ba, and corners with 16 Ba (Ba–N/P–Ba 71 to 180°). Through its 3 P and 1 N, Ba3 shares edges with 6 Ba, and corners with 14 Ba (Ba–P/N–Ba 73 to 180°).", "A distortion to a lower symmetry shifts atoms by up to 0.03 Å, which is averaged out in the structure that is given.", "The band gap is indirect, from a point near k = (0.18, 0, −0.63) to the zone-boundary point k = (0.5, 0, 0). At their nearest, the two edges' k-points lie 0.27 Å⁻¹ apart. Both edges of the gap belong to the majority spin. The least direct gap within one spin lies at a point near k = (0.24, 0, −0.69). Here k is in the reciprocal axes of the conventional cell.", "In r²SCAN+rVV10, a gap as narrow as this crystal's is often half the real one, or less."]}, "run_times": {"relaxation_and_ground_state": ["The learned potential PET-MAD, first guess at the structure, which DFT may not use (18 atoms): 9 s on 4 vCPUs (AMD EPYC).", "r²SCAN+rVV10 single point, 11 runs (18 atoms): from 10 s (72 k-points, light settings) to 41 s (72 k-points, spin-polarised, light settings) on 16 vCPUs (AMD EPYC), summing to 4.7 min.", "r²SCAN+rVV10 relaxation, 7 runs (18 atoms): from 20 s (144 k-points, 2 steps) to 57 s (36 k-points, spin-polarised, 7 steps) on 16 vCPUs (AMD EPYC), summing to 4.7 min.", "r²SCAN+rVV10 single point with band energies, 3 runs (18 atoms, 60 k-points, spin-polarised): from 65 s (bands at 50 k-points) to 1.7 min (bands at 95 k-points) on 16 vCPUs (AMD EPYC), summing to 4.1 min.", "Together these used 3.6 vCPU-hours."]}}